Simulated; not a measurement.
{"formula": "Cs3La2ScSe6", "space_group": "C2/m", "property": "band gap", "method": {"name": "HSE06, without phonons or spin–orbit coupling, but for the values that name the coupling", "program": "dft", "known_error": "In our tests on 150 semiconductors to which it gave 1 to 4 eV, HSE06 missed the measured gap by 0.3 eV on average, and was up to about 1 eV too narrow in ionic ones."}, "notes": ["HSE06's band edges were sought on its k-mesh, at points where the ground state's bands lie at or near their edges, and where its own levels pointed to a narrower gap. So a place that symmetry doesn't fix is usually taken from those bands, and is only rough.", "The change that spin–orbit coupling makes to the gap is from HSE06 made self-consistent with it.", "In our tests on 16 gaps under 4 eV, HSE06 with the coupling was 0.2 eV narrower than measured on average, and it can be 1 eV narrower in an ionic crystal.", "Coordinates of k are in the reciprocal axes of the conventional cell."], "structure": {"cell": {"a": 7.469, "b": 12.929, "c": 8.66, "beta": 106.73}, "sites": [["Cs", "2a", 0, 0, 0], ["Cs", "4g", 0, 0.3279, 0], ["La", "4h", 0, 0.1663, 0.5], ["Sc", "2d", 0, 0.5, 0.5], ["Se", "4i", 0.2533, 0, 0.6897], ["Se", "8j", 0.2173, 0.3451, 0.6869]], "relaxed_in": "r²SCAN+rVV10", "starting_structure": "a calculated one from the Alexandria database"}, "values": {"band_gap_eV": 2.67, "gap_type": "indirect", "valence_top_at": "Γ", "conduction_bottom_at": "zone-boundary point k = (0, 1, 0)", "least_direct_gap_eV": 2.96, "least_direct_gap_at": "near k = (0.5, 0.35, −0.48)", "band_gap_with_spin_orbit_eV": 2.52, "least_direct_gap_with_spin_orbit_eV": 2.92}, "ground_state": {"method": "r²SCAN+rVV10", "program": "dft", "energy_above_hull_meV_per_atom": 23, "band_gap_eV": 2.18, "magnetic_order": "none"}, "run_times": {"this_property": ["HSE06 single point with band energies, 2 runs (12 atoms): 38 s (12 k-points, bands at 6 k-points) and 41 s (3×3×3 k-mesh, bands at 8 k-points) on 16 vCPUs (Intel Xeon).", "r²SCAN+SOC single point with band energies (12 atoms, 18 k-points, with a search for the band edges over many further k-points): 19 s on 16 vCPUs (Intel Xeon).", "HSE06+SOC single point with band energies (12 atoms, 12 k-points, bands at 1 k-point): 68 s on 32 vCPUs (Intel Xeon).", "r²SCAN single point, 2 runs (12 atoms): 19 s (3×3×3 k-mesh) and 39 s (100 k-points) on 4 vCPUs (Intel Xeon).", "r²SCAN single point with band energies, 2 runs (12 atoms, 3×3×3 k-mesh): 12 s (bands at 51 k-points) and 18 s (bands at 77 k-points) on 16 vCPUs (Intel Xeon).", "r²SCAN single point with band energies (12 atoms, 3×3×3 k-mesh, bands at 36 k-points): 30 s on 4 vCPUs (Intel Xeon).", "Together these used 76 vCPU-minutes."]}}